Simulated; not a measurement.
{"formula": "AgFe(SeO4)2", "space_group": "C2/m", "property": "dielectric response", "method": {"name": "r²SCAN+U (U = 2.5 eV on Fe) finite displacements for the vibrations and the Born charges, by forces and Berry phases, and HSE06 perturbation theory for the electronic permittivity, at 0 K, in its magnetic order and averaged over that order's domains", "program": "dft", "known_error": "In our tests of this method on magnetic insulators in which HSE06 gave a value, most of them with a U, the electronic permittivity was typically 5% from the measured one (12 crystals, whose mean errors reached 10%), and the static one typically 7% (15, many measured at room temperature, whose mean errors reached 21%)."}, "notes": ["Perturbation theory here doesn't take r²SCAN with spin, so the electronic permittivity is HSE06's, on the same structure.", "The indices and the reflectance, at normal incidence, hold well below the gap and above the vibrations, and the polarisability is by Clausius and Mossotti's relation. A single permittivity is a mean over directions, and the single index and the reflectance follow from the mean electronic permittivity. The principal indices are listed lowest first, and the birefringence is their spread.", "Tensors have x along a and y in the plane of a and b, and a Born tensor is that of the atom at its site's listed position, with a row for each direction of the field. An element's sites are numbered in the structure's order.", "The listed frequencies are harmonic, at Γ and transverse, with each degenerate set given once. Stability away from Γ wasn't calculated.", "The remaining notes are on the crystal's structure and ground state.", "In our tests on oxides, the gap in r²SCAN with a U missed measured ones by 0.5 eV on average, and was about as often too wide as too narrow.", "r²SCAN+U can choose the wrong magnetic order, or give one to a crystal that really has none."], "caution": "Some of these results are doubtful; see the notes after them.", "structure": {"cell": {"a": 8.275, "b": 5.476, "c": 7.268, "beta": 88.72}, "sites": [["Ag", "2a", 0, 0, 0], ["Fe", "2c", 0, 0, 0.5], ["Se", "4i", 0.3614, 0, 0.2785], ["O", "4i", 0.2358, 0, 0.4581], ["O", "4i", 0.28, 0, 0.0791], ["O", "8j", 0.0206, 0.2546, 0.7022]], "relaxed_in": "r²SCAN+U (U = 2.5 eV on Fe)", "starting_structure": "a calculated one, made by putting other elements into a structure from the Materials Project or the Crystallography Open Database and relaxing it with the learned potential PET-OMat"}, "values": {"static_permittivity": 10.4, "electronic_permittivity": 3.46, "ionic_permittivity": 6.9, "refractive_index": 1.86, "principal_refractive_indices": [1.819, 1.882, 1.882], "birefringence": 0.063, "reflectance_below_the_gap": 0.091, "electronic_polarisability_Å3_per_formula_unit": 17.7, "static_permittivity_tensor": [[8.55, 0, 0.24], [0, 15.7, 0], [0.24, 0, 6.83]], "electronic_permittivity_tensor": [[3.51, 0, 0.08], [0, 3.54, 0], [0.08, 0, 3.34]], "born_charges_e": [{"site": "Ag", "mean": 1.43, "tensor": [[1.34, 0, -0.09], [0, 1.3, 0], [0.18, 0, 1.64]]}, {"site": "Fe", "mean": 4.15, "tensor": [[4.41, 0, 1.2], [0, 4.6, 0], [-0.85, 0, 3.44]]}, {"site": "Se", "mean": 4.0, "tensor": [[4.02, 0, -0.56], [0, 4.56, 0], [0.31, 0, 3.4]]}, {"site": "O1", "mean": -1.77, "tensor": [[-2.84, 0, 0.98], [0, -1.04, 0], [0.87, 0, -1.44]]}, {"site": "O2", "mean": -1.25, "tensor": [[-1.19, 0, -0.24], [0, -1.02, 0], [-0.33, 0, -1.55]]}, {"site": "O3", "mean": -1.88, "tensor": [[-1.43, -0.98, -0.37], [-0.86, -2.73, -0.63], [-0.25, -0.62, -1.47]]}], "infrared_active_frequencies_cm-1": [45, 79, 102, 106, 177, 189, 219, 223, 322, 329, 349, 389, 404, 473, 757, 791, 845, 920], "permittivity_that_each_adds": [1.41, 0.09, 0.53, 0.17, 0.46, 0.03, 0.97, 1.48, 0.02, 0.22, 0.14, 0.37, 0.01, 0.2, 0.39, 0.23, 0.13, 0.07], "other_optical_frequencies_cm-1": [84, 109, 143, 145, 232, 279, 330, 365, 381, 393, 481, 759, 792, 865, 948], "highest_polar_longitudinal_frequency_cm-1": 959}, "ground_state": {"method": "r²SCAN+U", "program": "dft", "energy_above_hull_meV_per_atom": 0, "magnetic_order": "antiferromagnetic"}, "notes_on_the_results": {"notes": ["Of the 6.90 that the ions add to the mean permittivity, 1.48 comes from the vibration at 223 cm⁻¹ (kinetic energy 51% O and 49% Fe), 1.41 from that at 45 cm⁻¹ (72% Ag and 15% O) and 0.97 from that at 219 cm⁻¹ (68% Fe and 23% O). The polar vibrations' mean frequency, weighted by what each adds and taken over inverse squares, is 89 cm⁻¹.", "The lowest optical vibration's kinetic energy is 72% Ag and 15% O, and the highest one's 78% O and 22% Se.", "Where the gap without exact exchange is narrow or closed, as it is here, HSE06's electronic permittivity can be far off.", "The structure's symmetry forbids piezoelectricity.", "For comparison, the crystal was relaxed again and calculated wholly in PBEsol, with a U of 3.5 eV on Fe. Its volume there is 1.0% larger. Its gap on the k-mesh is then 0.77 eV. That gives a mean electronic permittivity of 5.03 and a static one of 13.5, with the lowest vibration at 38 cm⁻¹. That relaxation, and any run in PBEsol with phonons or Berry phases, count in this record's times, but not in its values."]}, "run_times": {"this_property": ["r²SCAN+U finite-difference Γ-point phonons with their ground state (24 atoms, 84 k-points, spin-polarised): 14 min on 16 vCPUs (AMD EPYC).", "r²SCAN+U single point with Berry-phase polarisation, 37 runs (24 atoms, 160 k-points, spin-polarised): 21 to 79 s each on 16 vCPUs (AMD EPYC), summing to 37 min.", "HSE06 single point (24 atoms, 30 k-points, spin-polarised): 57 s on 16 vCPUs (AMD EPYC).", "HSE06 DFPT permittivity and Born charges with their ground state (24 atoms, 30 k-points, further k-points of its own for the field's response, spin-polarised): 8.0 min on 32 vCPUs (AMD EPYC).", "PBEsol+U single point, 3 runs (24 atoms, spin-polarised): from 9 s (32 k-points) to 21 s (128 k-points) on 16 vCPUs (AMD EPYC), summing to 49 s.", "PBEsol+U relaxation, 2 runs (24 atoms, spin-polarised): 17 s (60 k-points, 2 steps) and 22 s (32 k-points, 8 steps) on 16 vCPUs (AMD EPYC).", "PBEsol+U single point with band energies, 2 runs (24 atoms, 120 k-points, spin-polarised): 31 s (bands at 76 k-points) and 42 s (bands at 208 k-points) on 16 vCPUs (AMD EPYC).", "PBEsol+U DFPT Γ-point phonons, permittivity and Born charges with their ground state (24 atoms, 120 k-points, further k-points of its own for the field's response, spin-polarised): 5.2 min on 16 vCPUs (AMD EPYC).", "Together these used 20 vCPU-hours."]}}